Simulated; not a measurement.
{"material": "amorphous La₂O₃", "defect": "Sc in place of La", "method": "These results are calculated by density functional theory, in the hybrid HSE06 unless a key names another functional. The film is modelled by 6 periodic cells, with no surface, which were chosen from 9 for a low energy and a wide gap. First the learned potential PET-MAD-S 1.6 quenched them from the melt at about 400 K/ps, with springs to keep hot anions from pairing. r²SCAN then aged each by keeping whichever of over 100 local disturbances lowered it, and r²SCAN+rVV10 relaxed it to zero stress. Plain r²SCAN then relaxed its atoms once more. Each site is a random La atom of a cell. The film only relaxes about the defect, and isn't melted or annealed with it, so an impurity that was there during growth may be bonded otherwise. Our plane-wave PAW DFT code relaxed each charge at fixed volume and spin, first in r²SCAN (500 eV) from distorted starts and from the neighbouring charges' structures, and then in HSE06 (450 eV) from the best of those, at Γ. Spin–orbit coupling and zero-point motion are left out. Charged cells have Kumagai and Oba's correction, and vertical levels that of Gake et al., both in our own code, with the film's dielectric constants from perturbation theory in r²SCAN, at Γ in one to three of its cells.", "known_error": "In our tests, mostly on vacancies, H and main-group guests in oxides and nitrides, a site's thermodynamic level in HSE06 moved by 0.05 eV in VASP at the same structures (root mean square), by 0.2 in a cell four times as large, and by 0.2 with 60% more starts, which moved a mean of six sites by 0.1. Most hardly moved, and a few by 1 eV or more. Those starts moved HSE06's vertical levels by 0.4 eV, and formation energies in both HSE06 and r²SCAN by 0.2, apart from two sites in Si₃N₄. Where we compared them, HSE06's gaps of such cells lay from about 1.5 eV under measured ones (SiO₂ and AlN) to about 1 over (Nb₂O₅), so whether a level near an edge is in a real film's gap isn't settled.", "check_against_measurements": "In HSE06, eleven vertical levels in amorphous oxides were 0.9 eV from measured absorption, photoemission and detrapping energies (root mean square), which misses our bar of 0.6, though an absorption also has the attraction that these leave out. The error in a change was 1.2 eV, against 2.1 for predicting none. HSE06's thermodynamic levels in two silicate glasses failed against redox potentials in melts: under 80% of pairs were in order, and changes were worse than predicting none. A melt compensates each charge and these cells don't, and the errors follow the defect's charge, by about 1 eV for each unit.", "definitions": "A level is the Fermi level at which two relaxed charges are equal in energy, whatever barrier lies between them. A vertical level keeps the atoms of its first charge, and has no attraction between electron and hole. Each method's edges are its own highest filled and lowest empty levels of the same cell with nothing added. They can be tail states, and they and the film's own traps can lie on the miscoordinated atoms that a fast quench leaves. U is the level at which a charge gains an electron less that at which it loses one. It is given only at sites where every carrier is on or beside the defect, and the spin on the Sc changes in both steps with no bond between anions made or broken, so its mean needn't be the difference of the mean levels. A carrier counts as spread if under about half of it lies in a sphere of 15 atoms' volume. So small a cell can't hold a shallow, hydrogen-like state. A state with no unpaired electron is spin-restricted. Each method has its own state of each charge, which is the lowest that it found, except that one with a spread carrier has to be 0.7 eV lower to count, and one with a carrier trapped elsewhere 0.5 eV. Charges that weren't tried can be lower, as the film itself can trap further carriers. A bond is any contact within 0.45 Å of the covalent radii's sum that no third atom bridges at over 80°. Formation energies have the Fermi level at the method's own valence edge, and exchange atoms with hcp Sc and double hcp La. They leave out what the glass itself gained, where undoing the defect shows a gain. If the Sc held all the change, its formal valence would be the charge plus 3.", "charges_tried": ["+1", "0", "−1"], "sites": 6, "levels": [{"charges": "+1/0", "above_valence_edge_in_hse06_ev": {"mean": 0.6, "standard_deviation": 0.28, "sites": 6}, "below_conduction_edge_in_hse06_ev": {"mean": 4.15, "standard_deviation": 0.38, "sites": 6}, "above_valence_edge_by_site_in_hse06_ev": [0.27, 0.69, 0.62, 0.46, 0.48, 1.1], "above_valence_edge_in_r2scan_ev": {"mean": 0.05, "standard_deviation": 0.22, "sites": 6}, "notes_on_hse06": ["At all 6 sites the spin changes on the atoms beside the Sc, and hardly on the Sc itself."]}, {"charges": "0/−1", "above_valence_edge_in_hse06_ev": {"mean": 4.06, "standard_deviation": 0.19, "sites": 6}, "below_conduction_edge_in_hse06_ev": {"mean": 0.7, "standard_deviation": 0.17, "sites": 6}, "above_valence_edge_by_site_in_hse06_ev": [4.22, 3.92, 3.96, 4.19, 4.27, 3.81], "above_valence_edge_where_all_carriers_are_on_or_beside_the_defect_in_hse06_ev": {"mean": 4.27, "sites": 1}, "above_valence_edge_in_r2scan_ev": {"mean": 3.29, "standard_deviation": 0.19, "sites": 6}, "notes_on_hse06": ["At 5 of the 6 sites a carrier lies mainly on the film's atoms beyond the defect's first neighbours at charge −1, in a trap that the film has anyway or that the defect made."]}], "vertical_levels": [{"from_charge": "+1", "to_charge": "0", "above_valence_edge_in_hse06_ev": {"mean": 2.18, "standard_deviation": 0.5, "sites": 6}, "below_conduction_edge_in_hse06_ev": {"mean": 2.58, "standard_deviation": 0.6, "sites": 6}, "above_valence_edge_by_site_in_hse06_ev": [1.25, 2.13, 2.43, 2.26, 2.25, 2.74]}, {"from_charge": "0", "to_charge": "+1", "above_valence_edge_in_hse06_ev": {"mean": -0.14, "sites": 1}, "below_conduction_edge_in_hse06_ev": {"mean": 4.77, "sites": 1}, "above_valence_edge_by_site_in_hse06_ev": [null, null, null, null, null, -0.14], "notes_on_hse06": ["At 5 of the 6 sites there is no value, as a carrier lay away from the defect, the orbital nearest the gap wasn't the defect's, the changed state wasn't found on it, or a calculation failed. The mean leaves such sites out.", "At 1 of the 6 sites it lies within the valence band."]}, {"from_charge": "−1", "to_charge": "0", "above_valence_edge_in_hse06_ev": {"mean": 2.89, "sites": 1}, "below_conduction_edge_in_hse06_ev": {"mean": 1.81, "sites": 1}, "above_valence_edge_by_site_in_hse06_ev": [null, null, null, null, 2.89, null], "notes_on_hse06": ["At 5 of the 6 sites there is no value, as a carrier lay away from the defect, the orbital nearest the gap wasn't the defect's, the changed state wasn't found on it, or a calculation failed. The mean leaves such sites out."]}], "states_in_hse06": [{"charge": "+1", "sites_by_where_its_carriers_lie": {"on or beside the defect": 6}, "sites_where_it_is_the_lowest_of_the_charges_tried_somewhere_in_the_gap": 6, "sites_by_unpaired_electrons": {"1": 6}, "sites_by_element_with_most_spin": {"O": 6}, "spin_on_the_added_Sc_where_the_state_has_unpaired_electrons": {"mean": -0.01, "standard_deviation": 0.01, "sites": 6}, "bonds_of_the_added_Sc": {"O": {"mean_number": 5.5, "mean_length_angstrom": 2.11}}, "formation_energy_in_r2scan_ev": {"mean": -0.42, "standard_deviation": 0.41, "sites": 6}}, {"charge": "0", "sites_where_it_is_the_lowest_of_the_charges_tried_somewhere_in_the_gap": 6, "sites_by_unpaired_electrons": {"0": 6}, "bonds_of_the_added_Sc": {"O": {"mean_number": 5.2, "mean_length_angstrom": 2.11}}, "formation_energy_in_r2scan_ev": {"mean": -0.37, "standard_deviation": 0.35, "sites": 6}}, {"charge": "−1", "sites_by_where_its_carriers_lie": {"some trapped elsewhere in the film": 5, "on or beside the defect": 1}, "sites_where_it_is_the_lowest_of_the_charges_tried_somewhere_in_the_gap": 6, "sites_by_unpaired_electrons": {"1": 6}, "sites_by_element_with_most_spin": {"La": 5, "Sc": 1}, "the_guests_spin_and_bonds_are_of": "the 1 of these sites with no carrier elsewhere", "spin_on_the_added_Sc_where_the_state_has_unpaired_electrons": {"mean": 0.34, "sites": 1}, "bonds_of_the_added_Sc": {"O": {"mean_number": 4.0, "mean_length_angstrom": 2.05}}, "formation_energy_in_r2scan_ev": {"mean": 2.92, "standard_deviation": 0.48, "sites": 6}}], "film": {"cells": 6, "atoms_in_a_cell": {"La": 42, "O": 63}, "atoms_of_all_its_cells_by_number_of_bonds_in_r2scan": {"La": {"5": 21, "6": 139, "7": 86, "8": 6}, "O": {"3": 15, "4": 277, "5": 82, "6": 4}}, "density_in_r2scan_rvv10_g_per_cm3": 6.2, "static_dielectric_constant_in_r2scan": 27.33, "electronic_dielectric_constant_in_r2scan": 4.31, "gap_in_hse06_ev": 4.76, "gap_in_r2scan_ev": 3.74, "cells_found_to_trap_one_hole_stably_with_nothing_added_in_hse06": "6 of 6", "level_of_that_hole_above_valence_edge_in_hse06_ev": {"mean": 0.87, "standard_deviation": 0.08, "sites": 6}, "cells_found_to_trap_one_electron_stably_with_nothing_added_in_hse06": "6 of 6", "level_of_that_electron_above_valence_edge_in_hse06_ev": {"mean": 4.09, "standard_deviation": 0.18, "sites": 6}}, "run_times": ["a batch of r²SCAN relaxations in our DFT code, 110 runs (105 atoms): 15 to 753 s each on 16 vCPUs (AMD EPYC).", "a batch of HSE06 relaxations in our DFT code, 41 runs (105 atoms): 51 to 1,775 s each on 16 vCPUs (AMD EPYC).", "a batch of HSE06 single points in our DFT code, 6 runs (105 atoms): 49 to 177 s each on 16 vCPUs (AMD EPYC)."]}